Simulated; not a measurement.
{"formula": "In6IrO12", "space_group": "R-3", "property": "a calculation that gave no result", "of": {"calculation": "a search for hops in a learned potential", "settings": {"ion": "O", "by": "interstitial"}}, "method": {"name": "a search for hops in a learned potential, for the crystal as relaxed in r²SCAN", "program": "UPET 0.3.1, and the DFT code"}, "notes": ["The remaining notes are on the crystal's structure and ground state.", "With spin–orbit coupling a gap in r²SCAN is usually too narrow, so it needn't be nearer the real one than the gap without.", "The magnetic orders were compared without spin–orbit coupling, which is strong on Ir, and can change which is lowest.", "r²SCAN can choose the wrong magnetic order, or give one to a crystal that really has none."], "caution": "The crystal's structure or ground state is in some doubt; see the notes after the results.", "structure": {"cell": {"a": 9.476, "c": 8.977}, "sites": [["In", "18f", 0.0367, 0.2514, 0.6458], ["Ir", "3a", 0, 0, 0], ["O", "18f", 0.0224, 0.2201, 0.3956], ["O", "18f", 0.0252, 0.1834, 0.8849]], "relaxed_in": "r²SCAN", "starting_structure": "a calculated one from the Alexandria database"}, "ground_state": {"method": "r²SCAN", "program": "dft", "energy_above_hull_meV_per_atom": 22, "magnetic_order": "antiferromagnetic"}, "notes_on_the_results": {"notes": ["No barrier is given for interstitial O, since the search in the learned potential failed to reach the saddle of a hop that may decide the barrier. So DFT had no sound path to calculate. The search ran in the learned potential PET-OMat, in a supercell of 76 atoms that repeats every 9.0 Å, with the crystal's lattice held. The interstitial and its saddles were then relaxed again in a cell of 304 atoms (16.2 Å), whose energies are given. The potential has no notion of charge. The interstitial can rest in several forms. Form A is at (0.26, 0.13, 0.16), with 2 In at 2.17 to 2.28 Å and 1 O at 1.42 Å. Form B, which is 0.06 eV higher, is at (0.23, 0.58, 0.50), with 1 Ir at 1.89 Å and 1 O at 1.41 Å. Form C, which is 0.26 eV higher, is at (0.18, 0.08, 0.09), with 1 Ir at 1.94 Å and 1 O at 1.40 Å. Form D, which is 0.39 eV higher, is at (0.46, 0.26, 0.43), with 1 Ir at 1.99 Å and 1 O at 1.42 Å. Energies are counted from the interstitial's lowest form. The interstitial's lowest hops are one from form A to form D, in which 2 atoms move together, by 1.00 and 0.79 Å, with its saddle at 0.47 eV; one from form C to form D, in which 2 atoms move together, by 0.79 and 0.77 Å, at 0.48 eV; one from form B to form D, in which 2 atoms move together, by 0.83 and 0.79 Å, at 0.54 eV; one from form A to form B, in which 2 atoms move together, by 1.00 and 0.83 Å, at 0.55 eV; one from form A to form C, in which 2 atoms move together, by 2.31 and 1.00 Å, at 0.91 eV. Of 37 candidate hops, 13 were followed to a saddle. The search dropped 5 of the 37 beforehand, for lying over about 5 eV halfway or for sliding to another resting place. As the potential relaxes them, without DFT, the hops that it followed to a saddle cross the crystal in the ab plane at 0.91 eV, which is at best an upper limit. That figure doesn't count as a value. Halfway along, and roughly relaxed by the potential in the smaller cell, 3 hops whose saddles weren't reached lie at 0.32 eV (though its saddle is probably over 0.35), 0.47 eV and 0.48 eV. The search broke down there, so that is no result. Every barrier, place, length and energy here, but the perfect crystal's, comes from structures that the learned potential relaxed and DFT didn't. Fixed settings of the search for hops, unless a run says otherwise: BFGS relaxes the defect's forms to 0.015 eV/Å or for 150 steps, whichever comes first. Each hop is first relaxed halfway along, in up to 5 of the roomiest ways past the atoms in between. Only hops that may bear on a barrier, and a few more, get a band, by one of those ways. Another way gets one only if its middle lies below that band's top, so a lower way can be missed. A band starts with 5 to 9 images between its ends, and has springs of 1 eV/Å² and the improved tangent. FIRE moves it to 0.3 eV/Å or for 25 steps, and then, with its top image climbing and looser limits for the others, to 0.04 eV/Å or for 80 steps. A band that passes a resting place is split there. A top image that hasn't settled is then moved on its own, by BFGS. A hop is given up if its ends relax to other places, if over 0.12 eV/Å is left on its top image, or if an atom jumps over 2.2 Å between images. In a larger cell BFGS relaxes each form and saddle to 0.01 eV/Å or for 110 steps, with a saddle kept from moving along its unstable mode, or along its band if none is found. It counts as lost there if its fastest atom's distance to one of its 4 nearest neighbours changes by over 0.3 Å. Any band still running 120 minutes into the search is stopped, and so is any relaxation at 180 minutes. Fixed settings of the denser bands in PET-OMat: up to 12 hops that still have no saddle, and may decide the easiest path or the barrier that was asked for, get such bands from two starts, and keep the lower. Those have 7 to 35 images between their ends, whatever number the run has set, and springs of 5 eV/Å². FIRE moves them whole for up to 250 steps, and only then do their top images climb, by BFGS. They are given up 220 minutes into the search, and in this potential the search's other two limits on time are 180 minutes longer than usual. Within one search, any second potential only recalculates the energies, with no atom moved, and its figures aren't given here.", "The remaining notes are on the crystal's structure and ground state.", "The ground state's band edges weren't searched for again with spin–orbit coupling, so its gap with that may be too wide.", "Without a U, the gap in r²SCAN of a compound with moments on an open d shell can be several times too narrow."]}, "run_times": {"this_calculation": ["The learned potential PET-OMat, relaxations and nudged elastic bands for an interstitial's hops, then single points of the smaller cell in MACE-MPA-0 (77 atoms, at least 13 paths, minima and saddles relaxed again with 305 atoms): 4.0 h on 16 vCPUs (AMD EPYC)."]}}